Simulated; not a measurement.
{"title": "Selective deposition: Mo(CO)₆ [hexacarbonylmolybdenum] on a layer of the inhibitor EtI [iodoethane] on bare W(110)", "layer": {"each_molecule_binds_by": "EtI → C₂H₄* + I* + ½ H₂", "molecules_in_the_full_cell": 4, "molecules_per_nm2": 2.7, "note": "The layer is taken as given here, whether or not it would form and last at a process's temperature."}, "notation": "A star marks what is bound to the surface, and an inhibitor's group is written as its formula in square brackets.", "series": [{"series": "Selective deposition: Mo(CO)₆ [hexacarbonylmolybdenum] on a layer of EtI [iodoethane] on each surface", "what_changes": "the surface"}, {"series": "Selective deposition: each precursor on a layer of EtI [iodoethane] on bare W(110)", "what_changes": "the precursor"}, {"series": "Selective deposition: Mo(CO)₆ [hexacarbonylmolybdenum] on a layer of each inhibitor on bare W(110)", "what_changes": "the inhibitor"}], "method": {"slab": "The slab was cut from the bulk crystal, with 4 atomic layers. The lowest 2 are held at the bulk's places. Its pattern was then repeated in a wider cell. Learned potentials proposed the layer's packing. For this record DFT relaxed all but the 42 held atoms of the slab's 112 (W₈₄C₈H₁₆I₄), in a periodic cell of 12.94 by 12.94 Å at 118° (1.48 nm²) that is 27.5 Å high. Those atoms and that height are the full layer's.", "dft": "Plane-wave PAW DFT, with a cutoff of 540 eV (around which the plane waves fade out), a 2×2 mesh of k-points shifted from Γ by 0.5 and 0.5 of a step, Gaussian smearing of 0.2 eV and a dipole correction. Each gas is one molecule in a box, at the same cutoff. Structures were converged on r²SCAN+rVV10's own forces, to 0.05 eV/Å, or at worst 0.1, unless a doubt says otherwise, by our optimiser, in which a learned potential only chooses the next point. Each energy is then a single point with a search for lower electronic states, magnetic ones included. The values in optB88-vdW and rev-vdW-DF2 are such single points on r²SCAN+rVV10's structures, and not those methods' own minima or saddles.", "search": "The structures were proposed by the potential PET-MAD (PET-MAD-S 1.6, learned from r²SCAN without spin), with D3(BJ) added. For binding, the whole precursor was dropped on the layer from up to 32 starts, and the lowest were briefly annealed with the layer. A reaction's own start counts as bound too, unless the potential's way in to it has a hump that would hinder it. A lower start behind such a hump is noted, or listed as a reaction if it binds by over 1.8 eV. Each search's energies count from the lowest, in DFT, of a few forms of the layer alone, among them any lower one that it had itself made. These reactions were searched, unless a note says otherwise: the sort that is fastest on the clean face and up to two others, at the roomiest places that the layer leaves, and the likeliest of a few sorts of attack on the inhibitor. For each, the precursor was lowered into the layer from up to 32 starts, held with its bonds half made, and annealed. The lowest structures were climbed to saddles, or scanned along those bonds. Where the top was low, the precursor was also drawn back out by stages, to look for a higher point on its way in. DFT then converged the best path's top and its products, but didn't follow the path between them. A saddle has a negative curvature in DFT along the reacting bonds, and may have soft unstable motions besides. Where none was reached, the top is a structure that springs held, without the springs' energy, which can lie above or below the true saddle. Where the way in has a top too, the values are for the one whose free energy at 500 K is estimated to be higher, and each rate takes whichever is higher by its own method and temperature. A second learned potential also annealed some of the best structures, and its structure is used where DFT found that clearly lower. A lower pose or path, or another reaction altogether, may exist.", "states": "All of these are r²SCAN+rVV10's, unless a key names another method. An atom's number is its place in the cell, and a bonded neighbour is any atom within about 1.3 times the sum of the covalent radii, which at a saddle can be a mere contact. Energies count from the surface before the step, with any arriving gas far away. The dipole is the whole cell's, and is positive where its positive end is on top. The room above a site is the mean distance to the inhibitors' nearest heavy atom from points 1.5, 3 and 4.5 Å above it, each counted up to 6 Å. Positions are those of the precursor and the atoms that hold it, with the vacuum along +z.", "rates": "Rates are by transition-state theory, from each named method's energies on r²SCAN+rVV10's structures, with a value for each temperature. The spread is the range of the methods' logarithms. rev-vdW-DF2 and optB88-vdW are close kin, so their agreement shows little. Gases are ideal, with their translation, rigid rotation, symmetry number and spin. Estimated vibrations come from a rule of ours, which turns a gas's rigid motions into soft vibrations and is fitted to calculated ones, so their prefactors are only typical ones. On 919 calculated states, most of them outside that fit, it misses the free energy's thermal part by 12% on average (about 13-fold in a rate at 280 °C), and by far more with bulky ligands, so it's shifted to match a like calculated state where there is one. For a bulky precursor that is bonded or reacting on an insulator's layer, that shift instead comes from fits of ours to how tightly its structure is held, made on about 4,000 calculated states. With each face left out in turn, they miss those states' thermal part by 5% on average (about threefold in a rate at 250 °C). They're less sure in the most crowded states, and at a top that is no saddle. On a conductor's layer the same fits are used, and are less sure, since they were made on insulators. They're corrected there by half of their mean miss on the clean face, for that precursor or else for others. Every site is taken to cover 0.2 nm², to match the calculated one, to ignore its neighbours and to trap each molecule that strikes it while it's empty. Desorption follows from that by detailed balance. “At once” marks a constant over kT/h, about 10¹³ s⁻¹, where this theory fails and no spread is given. A reaction's rate is how fast an unreacted site is converted for good, if that were its only reaction. A product can fall back until its by-product leaves, or until a further step uses it up, which is assumed to take a second. Only the time that a site spends unreacted is counted, so a rate can exceed that step's. A reaction with no barrier, whose product lies below the bound molecule, is taken straight from the gas, with no wait as that molecule, so its rate is an upper limit. The rate includes the wait for a molecule, so it can't exceed the collisions, and methods that all reach that limit may still differ on the barrier. Tunnelling, other conformers and a weakly bound molecule's free gliding are left out, so the spread isn't the whole error. These are single steps on an ideal face, and not rates of growth."}, "known_errors": ["This method's transition states missed our check against measurements: r²SCAN+rVV10 put 18 of 19, mostly of small molecules on silicon and metals, lower against the gas than experiments do, and was off by 0.38 eV on average (76% of their mean size, or 3.7 decades in a rate at 250 °C), and rev-vdW-DF2 by 0.30 eV (59%). A second check judged r²SCAN+rVV10's mean errors by pass marks that we fixed beforehand. Its measurements are mostly of small molecules, and its desorptions mostly of weakly bound ones, near 200 K. The 55 free-energy barriers to desorption from metals were 22% off, mostly too high, which passes, but is no better than guessing one value for all (rev-vdW-DF2 was 30% off, mostly too low, and misses). Without Au and Ag r²SCAN+rVV10's error is 32%, which would miss. The 31 on bare oxides and graphite were 18% off, which passes (rev-vdW-DF2 was 29% off, and misses). The 20 prefactors of desorption were 1.5 decades off, mostly too high, which only just passes, but is no better than guessing one value for all. The 16 free-energy barriers to a first reaction on metals were 26% off, mostly too low, which misses (rev-vdW-DF2 was 26% off, mostly too low, and misses). The 14 free-energy barriers to a layer's decomposition on metals were 51% off, mostly too high, which misses, and is no better than guessing one value for all (rev-vdW-DF2 was 50% off, and misses). The worst was four times too high, in a perfect layer that left its fragments no free site, and 3 more layers gave no value. The 10 chances that a precursor reacts at a collision were 4.2 decades off, too high in 8, which misses, and is no better than guessing one value for all (rev-vdW-DF2 was 4.0 decades off, too high in 8, and misses). About half of those references are our estimates from the dose that saturates a face, whereas the calculation is for its best site. The 12 chances that H₂ or CH₄ reacts at a collision with a metal were 1.6 decades off, too high in 12, which passes (rev-vdW-DF2 was 1.0 decades off, too high in 10, and passes). The 43 full layers' densities were 27% off, which misses. On metals the outcome was right for 42 of 43 molecules that react on heating, and 18 of 27 that leave whole, which misses. Another 5 of its slowest cases hadn't ended. No rate was checked for a precursor of Mo, Ru or Hf, on a native oxide, or for any precursor on a layer.", "The layer is one packing in a small periodic cell, on an ideal slab, and a missing molecule repeats in every cell. A real layer has a range of gaps, and boundaries and dirt, and can spread aside to make room. A co-reactant can also change it, as by hydrolysing a silane's remaining ligands. So these numbers don't say whether a real film grows. No barrier in a layer has been checked against a measurement.", "Forty cases on layers were searched again, from another seed and with twice the effort. In r²SCAN+rVV10, 76 bound states moved by 0.06 eV on average (5% of the binding), and three were lower by 0.2 to 0.9 eV. 126 reactions' tops moved by 0.15 eV (13% of their mean distance from the gas's level): 12 were lower by 0.2 to 1.3 eV, and 14 higher by 0.2 to 1.0. So the fastest rate at 250 °C moved over a hundredfold on 17 of 75 faces. Both searches share their potentials and their rules for sites, and can miss the same path.", "Outside the rates, energies are electronic ones, extrapolated to no smearing, with no zero-point, thermal or entropy terms and no spin–orbit coupling. They hold for this slab and coverage, and the slab's size wasn't varied for this case.", "These are calculated steps on ideal slabs, and no forecast of whether or where a film grows, even where the methods agree. A rule that we built on such steps called 22 of 50 published cases of selective deposition rightly (44%), where always saying “no selectivity” gets 25."], "on_the_full_layer": {"the_layer_alone": {"room_above_the_roomiest_site_Å": 2.4, "work_function_eV": 3.75, "dipole_e_Å": 1.07}, "binding": {"value": {"quantity": "adsorption energy of the whole precursor, which is negative where it binds", "eV": {"r²SCAN+rVV10": -0.46, "optB88-vdW": -0.54, "rev-vdW-DF2": -0.37}, "agreement": "The slab's 3 methods with dispersion agree on the sign, and span 0.17 eV, or 37% of r²SCAN+rVV10's value."}, "held_by": "no bond or hydrogen bond, going by distances", "shortest_distances_Å": {"its O to an inhibitor's H": 2.49}, "height_of_its_Mo_above_the_undisturbed_layer's_highest_heavy_atom_Å": 3.9, "bader_charge_of_the_bound_molecule_e": -0.04}, "reactions": [{"sort": "scission of its Mo–CO bond", "equation": "Mo(CO)₆ → Mo(CO)₅* + CO*"}], "not_searched": ["No attack on the inhibitor was searched, since none of the usual sorts suits it and this precursor."], "rates": {"celsius": [150, 250, 350], "gas_pressure_Pa": 10, "log10_collisions_with_a_site_per_second": [4.2, 4.2, 4.1], "the_whole_molecule": {"vibrations": "estimated", "entropy_of_adsorption_J_per_mol_K_at_250_C_and_1_bar": -162, "desorption": {"log10_rate_constant_per_second": {"r²SCAN+rVV10": [12.2, "at once", "at once"], "rev-vdW-DF2": ["at once", "at once", "at once"], "optB88-vdW": [11.4, 12.3, 13.0]}}, "log10_share_of_sites_taken_if_it_did_not_react": {"r²SCAN+rVV10": [-8.0, -8.9, -9.5], "rev-vdW-DF2": [-9.2, -9.8, -10.3], "optB88-vdW": [-7.2, -8.2, -8.9], "spread": [2.0, 1.6, 1.4]}}, "reactions": [{"equation": "Mo(CO)₆ → Mo(CO)₅* + CO*"}]}}, "on_the_layer_with_one_molecule_missing": {"the_layer_alone": {"room_above_the_roomiest_site_Å": 4.4, "work_function_eV": 3.78, "dipole_e_Å": 1.03}, "binding": {"value": {"quantity": "adsorption energy of the whole precursor, which is negative where it binds", "eV": {"r²SCAN+rVV10": -0.65, "optB88-vdW": -0.67, "rev-vdW-DF2": -0.49}, "agreement": "The slab's 3 methods with dispersion agree on the sign, and span 0.18 eV, or 28% of r²SCAN+rVV10's value."}, "held_by": "bonding of its O to the face's W", "shortest_distances_Å": {"its O to the face's W": 2.21}, "height_of_its_Mo_above_the_undisturbed_layer's_highest_heavy_atom_Å": 3.0, "bader_charge_of_the_bound_molecule_e": -0.21, "notes_on_the_results": {"doubts": ["The search met a form of the layer that lies 0.28 eV below the one that it was given, and its energies count from that."]}}, "reactions": [{"sort": "scission of its Mo–CO bond", "equation": "Mo(CO)₆ → Mo(CO)₅* + CO*", "outcome": "No barrier to the change of bonds was calculated, since in the learned potential this path's top lay over 0.4 eV under the gas, and the precursor didn't stay whole at its start.", "doubts": ["Some of these results are doubtful; see the notes after them."], "values": [{"quantity": "reaction energy with all the products on the surface, from the layer and the gas apart", "eV": {"r²SCAN+rVV10": -4.18, "optB88-vdW": -3.44, "rev-vdW-DF2": -3.61}, "agreement": "The slab's 3 methods with dispersion agree on the sign, and span 0.74 eV, or 18% of r²SCAN+rVV10's value."}], "states": [{"state": "the products on the surface", "energy_eV": -4.18, "lengths_Å": {"Mo106–C107": 2.23, "Mo106–W82": 2.69, "C107–W65": 2.19}, "height_of_its_Mo_above_the_undisturbed_layer's_highest_heavy_atom_Å": 0.0, "bonded_neighbours_Å": {"W65": "C107 2.19, C92 2.46, 10 W at 2.65 to 3.43", "W82": "C107 2.19, C111 2.22, 10 W at 2.67 to 3.32, Mo106 2.69", "Mo106": "C109 1.99, C113 2.01, C117 2.03, C107 2.23, C111 2.27, W82 2.69, W78 3.01, W66 3.06, W77 3.22", "C107": "O108 1.42, W82 2.19, W65 2.19, W66 2.23, Mo106 2.23"}, "bader_charges_e": {"W65": 0.42, "W82": 0.5, "Mo106": 1.19, "C107": -0.46}, "work_function_eV": 4.6, "dipole_e_Å": 0.36}], "positions_Å": {"the products on the surface": "W65 2.24 6.48 12.72; W66 -0.71 8.23 12.72; W71 1.94 9.32 12.63; W77 -2.84 4.39 12.82; W78 -3.18 7.13 12.74; W79 -5.82 8.70 12.65; W81 -0.20 2.76 12.77; W82 -0.28 5.51 12.63; Mo106 -1.35 6.26 14.97; C107 0.55 6.96 14.04; O108 0.82 8.35 14.14; C109 -0.10 5.52 16.34; O110 0.68 5.06 17.04; C111 -1.17 4.16 14.15; O112 -0.56 3.10 14.73; C113 -1.38 8.08 15.83; O114 -1.40 9.08 16.40; C115 -4.39 7.88 14.12; O116 -5.24 8.31 14.91; C117 -2.89 6.03 16.26; O118 -3.73 6.01 17.05"}, "notes_on_the_results": {"doubts": ["The search met a form of the layer that lies 0.28 eV below the one that it was given, and its energies count from that.", "The search moved inhibitors by up to 2.7 Å across the face, and the energies include that. No barrier to those moves was calculated, so the layer may block more than this shows.", "Bonds that the equation doesn't show have changed in the products on the surface (Mo106–C115 parted), and its energy includes that."]}}], "not_searched": ["No further reaction was searched, since in the learned potential the precursor reacts freely with the face itself."], "rates": {"celsius": [150, 250, 350], "gas_pressure_Pa": 10, "log10_collisions_with_a_site_per_second": [4.2, 4.2, 4.1], "the_whole_molecule": {"vibrations": "estimated", "entropy_of_adsorption_J_per_mol_K_at_250_C_and_1_bar": -171, "desorption": {"log10_prefactor_per_second_at_250_C": 16.9, "arrhenius_activation_energy_eV_at_250_C": {"r²SCAN+rVV10": 0.61, "rev-vdW-DF2": 0.45, "optB88-vdW": 0.63}, "log10_rate_constant_per_second": {"r²SCAN+rVV10": [9.6, 11.0, 11.9], "rev-vdW-DF2": [11.4, 12.5, "at once"], "optB88-vdW": [9.3, 10.8, 11.7], "spread": [2.1, 1.7, null]}}, "log10_share_of_sites_taken_if_it_did_not_react": {"r²SCAN+rVV10": [-5.4, -6.9, -7.8], "rev-vdW-DF2": [-7.2, -8.3, -9.1], "optB88-vdW": [-5.1, -6.6, -7.6], "spread": [2.1, 1.7, 1.5]}}, "reactions": [{"equation": "Mo(CO)₆ → Mo(CO)₅* + CO*", "note": "No barrier was found on the path to its product, so its rate is an upper limit.", "vibrations": "estimated", "log10_chance_that_a_colliding_molecule_reacts_before_it_leaves": {"r²SCAN+rVV10": [0.0, 0.0, 0.0], "rev-vdW-DF2": [0.0, 0.0, 0.0], "optB88-vdW": [0.0, 0.0, 0.0], "spread": [0.0, 0.0, 0.0]}, "log10_rate_per_site_per_second": {"r²SCAN+rVV10": [4.2, 4.2, 4.1], "rev-vdW-DF2": [4.2, 4.2, 4.1], "optB88-vdW": [4.2, 4.2, 4.1], "spread": [0.0, 0.0, 0.0]}}]}}, "run_times": ["annealing of the layer with the learned potential PET-MAD and D3(BJ), 2 runs (105 to 112 atoms): 250 to 408 s each on 16 vCPUs (Intel Xeon).", "search for the precursor's poses on the layer with the learned potential PET-MAD and D3(BJ), 2 runs (118 to 125 atoms): 635 to 849 s each on 16 vCPUs (AMD EPYC).", "search for the precursor's reaction in the layer with the learned potential PET-MAD and D3(BJ), 2 runs (118 to 125 atoms): 2,428 to 2,973 s each on 16 vCPUs (AMD EPYC).", "r²SCAN+rVV10 relaxation of a molecule in the DFT code, with the learned potential PET-MAD choosing the steps (13 atoms): 85 s on 8 vCPUs (AMD EPYC).", "r²SCAN+rVV10 single point of a molecule in the DFT code, with a search for lower electronic states (13 atoms): 46 s on 8 vCPUs (AMD EPYC).", "r²SCAN+rVV10 relaxation, with the learned potential PET-MAD choosing the steps, 11 runs (105 to 125 atoms): 50 to 806 s each on 16 vCPUs (AMD EPYC, Intel Xeon).", "anneals by molecular dynamics, and relaxations with a learned potential, and not DFT, 4 runs (118 to 125 atoms): 136 to 169 s each on one shared H100.", "r²SCAN+rVV10 single point, with a search for lower electronic states, 8 runs (105 to 125 atoms): 846 to 1,982 s each on 16 vCPUs (AMD EPYC, Intel Xeon).", "r²SCAN+rVV10 search for a saddle in the DFT code, with the learned potential PET-MAD choosing the steps, 2 runs (125 atoms): 1,705 to 1,916 s each on 16 vCPUs (AMD EPYC, Intel Xeon).", "r²SCAN+rVV10 held relaxation, with the learned potential PET-MAD choosing the steps, 2 runs (125 atoms): 369 to 425 s each on 16 vCPUs (AMD EPYC).", "rev-vdW-DF2 single point, with a search for lower electronic states, 8 runs (105 to 125 atoms): 358 to 2,534 s each on 16 vCPUs (AMD EPYC, Intel Xeon).", "optB88-vdW single point, with a search for lower electronic states, 8 runs (105 to 125 atoms): 448 to 985 s each on 16 vCPUs (AMD EPYC, Intel Xeon).", "rev-vdW-DF2 single point of a molecule in the DFT code, with a search for lower electronic states (13 atoms): 25 s on 8 vCPUs (AMD EPYC).", "optB88-vdW single point of a molecule in the DFT code, with a search for lower electronic states (13 atoms): 25 s on 8 vCPUs (AMD EPYC)."]}